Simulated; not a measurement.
{"formula": "Ag4AuGa3", "space_group": "I4/mmm", "property": "plasma frequency and Fermi velocity", "method": {"name": "r²SCAN", "program": "The DFT code and BoltzTraP2 26.3.1", "known_error": "In our tests on 28 metals, its plasma frequencies missed the measured ones by 13% in the median and were mostly too high, most of all in the magnets Fe and FeSn, at 1.7 and 2.6 times the measured."}, "notes": ["BoltzTraP2 interpolated the bands from 918 irreducible k-points. The sums over the Fermi surface are at 300 K, without spin–orbit coupling. The plasma frequency is Drude's, unscreened. All electrons are taken to have one mean free path λ, which isn't calculated. Correlations that make electrons heavier are left out."], "structure": {"cell": {"a": 4.012, "c": 16.86}, "sites": [["Ag", "8g", 0, 0.5, 0.1278], ["Au", "2a", 0, 0, 0], ["Ga", "2b", 0, 0, 0.5], ["Ga", "4e", 0, 0, 0.2495]], "relaxed_in": "r²SCAN", "starting_structure": "a calculated one from the Alexandria database"}, "values": {"plasma_frequency_eV": 7.69, "rms_fermi_velocity_1e5_m_per_s": 11.3, "resistivity_times_mean_free_path_1e-16_ohm_m2": 9.92, "lowest_plasma_frequency_eV": 6.75, "highest_plasma_frequency_eV": 8.12, "resistivity_times_mean_free_path_along_best_axis_1e-16_ohm_m2": 8.86, "resistivity_times_mean_free_path_along_worst_axis_1e-16_ohm_m2": 13.1}, "ground_state": {"method": "r²SCAN", "program": "dft", "energy_above_hull_meV_per_atom": 107, "magnetic_order": "none"}, "notes_on_the_results": {"notes": ["The plasma frequency is 8.12 eV in the ab plane and 6.75 along c, with a root mean square of 7.69. On their own k-mesh, these sums have 0.30 states per eV and atom at the Fermi level.", "The resistivity times λ is 8.86 × 10⁻¹⁶ Ω m² in the ab plane and 13.1 along c, with a harmonic mean of 9.92."]}, "run_times": {"this_property": ["r²SCAN single point with band energies, 2 runs (8 atoms, 400 k-points): 30 s (bands at 60 k-points) and 35 s (bands at 157 k-points) on 4 vCPUs (Intel Xeon).", "r²SCAN single point with band energies, 5 runs (8 atoms, 400 k-points): from 15 s (bands at 351 k-points) to 26 s (bands at 320 k-points) on 16 vCPUs (Intel Xeon), summing to 1.7 min.", "BoltzTraP2, band interpolation and Boltzmann transport, 4 runs (8 atoms, 6 bands): from 12 s (157 irreducible k-points) to 18 s (918 irreducible k-points) on 4 vCPUs (AMD EPYC), summing to 58 s.", "Together these used 35 vCPU-minutes."]}}